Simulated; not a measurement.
{"material": "amorphous SiO₂/largely crystalline HfO₂ with an oxide layer of 75% Ti and 25% Nb", "family": "dipole layers between amorphous silica and largely crystalline hafnia", "design": {"dopant": "Ti", "codopant": "Nb", "share": 25}, "added_cations_1e14_per_cm2": {"Nb": 1.81, "Ti": 5.44}, "method": "Learned potentials made this structure. NEP89 quenched the two films, and PET-MAD relaxed them, and then, with every mass set to 25 u, melted the middle of the stack at 5000 K, held it at 3200 K for 4.5 ps, cooled it to 1400 K in 9 ps and then to 100 K, and relaxed it. r²SCAN at 500 eV (PAW, Γ point, dipole correction) then relaxed it for up to 12 steps, towards 0.12 eV/Å. Atoms tagged 0 stayed where the potentials put them, and those tagged 2 moved as one body. The undoped stacks' and crystalline oxides' values were calculated beforehand in the DFT code, with the same PAW files. A threshold shift is the vacuum step of a blank, which is the same stack with a layer of HfO₂, less this stack's.", "check_against_measurements": "This method missed its check: for six elements, differences between mean shifts were 0.32 V off, where 0.25 was allowed and predicting no change gives 0.44. That supports a large change's direction, and not its size. The other quantities are unchecked. No measured shift was compared for Nb. Measured with Ti alone, in other stacks: about +0.25 V for 1 nm of its oxide (Maeng et al., Applied Physics Letters 96, 082905, 2010).", "limits": "There is no silicon channel, gate metal or fixed charge, and the layer was put at the interface by hand. The potentials have no explicit long-range electrostatics. PET-MAD's energies favour large dipoles more than r²SCAN's do, so it probably exaggerates differences between layers. The slab's free faces can set its gap. The melt's height is fixed by an assumed volume for each oxide, which the added thickness mostly repeats.", "note": "This is one small glass. Its step scatters from glass to glass by 0.6 to 1.2 V, depending on the layer, so only the mean of many is a prediction. A state's shares are as the DFT code divides it among the atoms, and another division would give other shares.", "zero_of_the_shifts": "The blank only adds HfO₂ to HfO₂, which should shift nothing, yet its vacuum step lies 0.26 ± 0.05 V from that of the stack with no layer, for an unknown cause. So the zero of these shifts is unsure by about that much, and those from the blank were mostly more negative than the measured ones. This layer's mean shift is negative from the blank and positive from the stack with no layer, so the calculation doesn't show which way it moves a threshold.", "threshold_shift_of_all_cells_V": {"mean": -0.107, "standard_error": 0.066, "cells": 125, "mean_from_the_stack_with_no_layer": 0.155}, "r2SCAN": {"vacuum_step_hafnia_less_silica_eV": -1.691, "slab_gap_eV": 3.299, "highest_filled_state_shares": {"Si": 0.0, "O": 0.94, "Hf": 0.04, "Ti": 0.02, "Nb": 0.0}, "lowest_empty_state_shares": {"Si": 0.01, "O": 0.22, "Hf": 0.02, "Ti": 0.62, "Nb": 0.13}, "threshold_shift_V": 0.151, "largest_force_left_eV_per_angstrom": 0.191, "dopants": {"Nb": {"effective_coordination_number": 4.7, "oxygen_bond_angstrom": 1.916, "share_of_its_oxygens_on_Si": 0.2, "share_of_its_oxygens_on_Hf": 0.3}, "Ti": {"effective_coordination_number": 4.52, "oxygen_bond_angstrom": 1.878, "share_of_its_oxygens_on_Si": 0.25, "share_of_its_oxygens_on_Hf": 0.54}}, "Si_O_Si_bridges": 43, "oxygens_on_one_Si": 10, "O_O_bonds": 0}, "structure_from_the_learned_potentials": {"cell_angstrom": [10.5, 10.5, 30.0], "elements": "Si O Si O O O O Si Si Si O Si Si O O O O O Si O O O Si Si O O Si O O Si Si O Si O O O O O Si O O Si O O O O O Si Si O O O O Si Si O O O O O O Si Si O O O O Si O Si O O O Hf Hf O Hf Hf O Hf Hf O O O O O O O O O Hf Hf Hf O O O O O O O Hf Hf Hf Hf O O O O Hf O O O Hf O O Hf O O O O O Hf O O O O O Hf O O O O Hf O Hf Hf Hf Hf O O O O O Hf O O Ti O O O Ti O O Ti Ti O O O O O O O O Nb Nb Ti Ti O O", "tags": "1111100100001101100111010101011000010011100001010010110000011100101110112221112112112111112221111212111212121111121222121121221211121111121112211111111111111111111111111", "positions_angstrom": [[6.713, 5.229, 9.807], [0.165, 9.848, 12.615], [1.383, 4.463, 10.848], [3.902, 1.522, 12.798], [7.206, 0.881, 9.839], [4.228, 0.771, 6.306], [3.615, 0.023, 8.661], [10.352, 6.952, 10.379], [8.544, 1.323, 6.422], [1.654, 8.799, 6.926], [7.317, 7.693, 6.403], [6.32, 3.353, 6.458], [7.466, 7.382, 11.422], [7.248, 3.687, 9.87], [10.498, 6.438, 8.847], [7.163, 5.805, 11.236], [0.81, 8.217, 10.744], [3.289, 8.769, 6.757], [4.272, 9.977, 7.276], [3.895, 7.539, 10.045], [4.145, 1.113, 15.539], [7.39, 7.758, 12.964], [1.027, 1.058, 6.138], [6.444, 2.304, 9.5], [3.034, 5.487, 8.323], [5.122, 2.054, 10.449], [7.544, 6.204, 7.046], [6.052, 6.504, 14.781], [8.376, 9.32, 8.286], [5.002, 0.996, 11.696], [6.888, 1.791, 13.891], [3.107, 3.1, 7.432], [0.102, 6.146, 7.268], [7.594, 2.522, 5.874], [7.888, 10.376, 6.006], [6.912, 0.692, 15.136], [9.104, 5.886, 6.739], [1.35, 9.315, 8.468], [4.119, 2.135, 14.3], [9.621, 10.387, 10.309], [0.224, 5.579, 11.172], [2.081, 4.222, 7.968], [1.308, 1.248, 7.743], [0.946, 4.78, 6.96], [2.177, 1.953, 5.359], [1.293, 3.241, 11.885], [8.712, 1.345, 8.066], [4.717, 8.396, 11.204], [7.343, 9.203, 7.006], [6.665, 4.953, 6.466], [6.424, 1.049, 12.531], [1.139, 9.95, 5.879], [4.529, 10.017, 11.245], [3.699, 5.937, 9.752], [8.544, 0.18, 9.19], [5.803, 9.532, 7.398], [6.145, 2.661, 7.937], [0.892, 7.412, 6.618], [7.179, 6.339, 8.625], [8.899, 7.58, 10.714], [1.337, 3.792, 9.355], [0.454, 9.792, 11.021], [2.012, 0.276, 8.854], [4.918, 3.121, 5.621], [2.785, 5.299, 10.935], [10.025, 1.533, 5.777], [1.612, 0.327, 10.438], [0.224, 8.741, 13.827], [5.114, 5.174, 9.734], [3.613, 2.255, 6.132], [1.266, 1.286, 14.545], [6.279, 8.242, 10.745], [2.149, 9.636, 22.792], [9.155, 7.965, 23.922], [0.416, 5.528, 22.314], [9.715, 7.564, 18.193], [9.178, 2.628, 21.662], [3.52, 8.995, 17.712], [9.165, 4.539, 22.819], [3.727, 4.469, 18.686], [5.5, 7.23, 19.914], [7.406, 6.72, 24.05], [3.976, 3.618, 21.326], [7.559, 1.097, 21.521], [5.653, 1.573, 23.496], [9.529, 1.961, 19.635], [8.456, 5.139, 14.984], [1.929, 7.642, 18.091], [2.591, 5.885, 14.829], [7.24, 0.425, 17.685], [3.896, 0.237, 23.329], [7.397, 0.237, 23.341], [5.653, 7.973, 23.916], [1.896, 9.694, 16.604], [3.694, 1.124, 21.455], [0.539, 8.886, 20.42], [5.703, 1.659, 19.932], [3.908, 9.159, 24.632], [6.472, 8.934, 20.109], [9.156, 1.569, 23.512], [0.228, 0.25, 19.481], [8.44, 10.257, 16.195], [3.7, 1.281, 19.369], [3.916, 5.532, 22.312], [1.838, 4.676, 17.714], [2.155, 1.573, 23.494], [7.518, 6.4, 20.28], [2.144, 7.066, 22.115], [7.392, 4.669, 18.487], [5.203, 7.735, 17.971], [9.748, 7.472, 13.75], [0.327, 6.695, 16.042], [2.155, 2.703, 21.788], [5.666, 4.545, 22.809], [7.115, 6.084, 17.229], [0.395, 0.235, 23.339], [5.646, 7.065, 22.11], [3.905, 6.718, 24.053], [7.293, 3.188, 16.922], [0.401, 9.155, 24.641], [7.922, 8.336, 15.803], [7.142, 0.151, 19.698], [7.395, 9.158, 24.641], [3.533, 5.98, 20.255], [2.165, 4.543, 22.811], [0.406, 6.714, 24.059], [7.428, 3.635, 21.227], [7.421, 5.529, 22.312], [0.416, 3.663, 21.196], [9.203, 4.539, 19.169], [9.452, 1.467, 15.883], [5.655, 9.638, 22.78], [5.677, 1.563, 16.777], [0.404, 6.291, 20.407], [0.287, 3.453, 18.701], [9.268, 7.696, 20.11], [5.714, 2.656, 21.748], [2.152, 7.968, 23.921], [2.271, 10.422, 19.131], [5.605, 4.993, 19.369], [0.525, 1.094, 21.478], [9.158, 7.062, 22.114], [9.149, 9.632, 22.795], [2.035, 7.626, 20.161], [10.274, 9.474, 15.241], [5.642, 2.76, 14.42], [0.432, 8.28, 17.091], [8.915, 9.748, 19.865], [4.282, 7.79, 12.652], [0.421, 4.069, 14.484], [0.75, 0.667, 16.21], [2.31, 2.845, 19.612], [4.687, 0.146, 17.936], [8.736, 3.407, 15.628], [3.34, 7.488, 14.227], [0.89, 1.699, 17.731], [10.06, 10.019, 17.578], [4.035, 8.055, 15.822], [3.815, 8.512, 19.844], [8.212, 2.664, 13.932], [3.02, 3.308, 14.429], [4.342, 5.263, 16.978], [4.413, 2.715, 17.946], [7.953, 6.925, 14.586], [1.22, 5.143, 15.898], [5.458, 6.57, 16.506], [1.435, 2.836, 13.657], [10.117, 3.942, 16.797], [1.803, 8.343, 13.951]]}, "structure_after_r2SCAN": {"cell_angstrom": [10.5, 10.5, 30.0], "elements": "Si O Si O O O O Si Si Si O Si Si O O O O O Si O O O Si Si O O Si O O Si Si O Si O O O O O Si O O Si O O O O O Si Si O O O O Si Si O O O O O O Si Si O O O O Si O Si O O O Hf Hf O Hf Hf O Hf Hf O O O O O O O O O Hf Hf Hf O O O O O O O Hf Hf Hf Hf O O O O Hf O O O Hf O O Hf O O O O O Hf O O O O O Hf O O O O Hf O Hf Hf Hf Hf O O O O O Hf O O Ti O O O Ti O O Ti Ti O O O O O O O O Nb Nb Ti Ti O O", "tags": "1111100100001101100111010101011000010011100001010010110000011100101110112221112112112111112221111212111212121111121222121121221211121111121112211111111111111111111111111", "positions_angstrom": [[6.736, 5.242, 9.813], [0.311, 10.084, 12.622], [1.378, 4.514, 10.828], [4.19, 1.538, 12.894], [7.209, 0.885, 9.825], [4.228, 0.771, 6.306], [3.615, 0.023, 8.661], [10.388, 7.008, 10.363], [8.544, 1.323, 6.422], [1.654, 8.799, 6.926], [7.317, 7.693, 6.403], [6.32, 3.353, 6.458], [7.526, 7.38, 11.396], [7.314, 3.717, 9.824], [10.498, 6.438, 8.847], [7.2, 5.808, 11.247], [0.808, 8.291, 10.787], [3.289, 8.769, 6.757], [4.272, 9.977, 7.276], [3.93, 7.563, 10.079], [4.493, 2.01, 15.561], [7.569, 7.82, 12.924], [1.027, 1.058, 6.138], [6.492, 2.337, 9.494], [3.034, 5.487, 8.323], [5.231, 2.128, 10.516], [7.544, 6.204, 7.046], [6.241, 6.891, 14.856], [8.376, 9.32, 8.286], [5.25, 1.045, 11.754], [7.157, 2.15, 13.769], [3.107, 3.1, 7.432], [0.102, 6.146, 7.268], [7.594, 2.522, 5.874], [7.888, 10.376, 6.006], [7.125, 1.245, 15.187], [9.104, 5.886, 6.739], [1.35, 9.315, 8.468], [4.448, 2.636, 14.077], [9.623, 10.414, 10.318], [0.256, 5.654, 11.181], [2.081, 4.222, 7.968], [1.308, 1.248, 7.743], [0.946, 4.78, 6.96], [2.177, 1.953, 5.359], [1.23, 3.321, 11.895], [8.712, 1.345, 8.066], [4.79, 8.45, 11.198], [7.343, 9.203, 7.006], [6.665, 4.953, 6.466], [6.73, 1.158, 12.535], [1.139, 9.95, 5.879], [4.727, 10.084, 11.274], [3.721, 5.956, 9.75], [8.544, 0.18, 9.19], [5.803, 9.532, 7.398], [6.145, 2.661, 7.937], [0.892, 7.412, 6.618], [7.179, 6.339, 8.625], [8.921, 7.601, 10.644], [1.329, 3.81, 9.356], [0.48, 9.88, 11.028], [2.012, 0.276, 8.854], [4.918, 3.121, 5.621], [2.796, 5.317, 10.923], [10.025, 1.533, 5.777], [1.632, 0.386, 10.421], [0.417, 9.084, 13.904], [5.136, 5.189, 9.749], [3.613, 2.255, 6.132], [1.618, 1.716, 14.662], [6.332, 8.224, 10.729], [2.454, 10.121, 22.839], [9.46, 8.449, 23.969], [0.721, 6.013, 22.361], [9.976, 8.036, 18.265], [9.472, 3.114, 21.721], [3.788, 9.451, 17.745], [9.469, 5.023, 22.866], [3.992, 4.955, 18.79], [5.802, 7.719, 19.95], [7.71, 7.204, 24.097], [4.28, 4.102, 21.341], [7.85, 1.584, 21.577], [5.958, 2.057, 23.543], [9.809, 2.423, 19.706], [8.696, 5.508, 15.021], [2.194, 8.121, 18.161], [2.815, 6.214, 14.991], [7.519, 0.865, 17.732], [4.201, 0.722, 23.376], [7.702, 0.721, 23.388], [5.957, 8.458, 23.962], [2.16, 10.139, 16.637], [4.005, 1.598, 21.507], [0.824, 9.38, 20.528], [5.998, 2.098, 19.967], [4.212, 9.644, 24.679], [6.797, 9.415, 20.169], [9.46, 2.053, 23.559], [0.515, 0.717, 19.537], [8.66, 10.712, 16.203], [3.969, 1.737, 19.422], [4.221, 6.016, 22.359], [2.079, 5.131, 17.807], [2.459, 2.057, 23.541], [7.823, 6.885, 20.335], [2.449, 7.55, 22.162], [7.667, 5.158, 18.483], [5.522, 8.271, 18.007], [9.918, 7.834, 13.837], [0.532, 7.161, 16.105], [2.449, 3.185, 21.838], [5.971, 5.03, 22.856], [7.416, 6.584, 17.238], [0.7, 0.719, 23.386], [5.951, 7.55, 22.157], [4.21, 7.202, 24.1], [7.523, 3.652, 16.935], [0.706, 9.639, 24.688], [8.089, 8.833, 15.724], [7.464, 0.628, 19.749], [7.7, 9.642, 24.688], [3.827, 6.48, 20.317], [2.47, 5.027, 22.858], [0.711, 7.198, 24.106], [7.722, 4.111, 21.29], [7.725, 6.014, 22.359], [0.711, 4.149, 21.258], [9.448, 4.988, 19.228], [9.723, 1.902, 15.918], [5.959, 10.122, 22.827], [5.963, 2.092, 16.884], [0.709, 6.782, 20.458], [0.534, 3.913, 18.76], [9.553, 8.187, 20.178], [6.017, 3.13, 21.784], [2.456, 8.453, 23.968], [2.549, 10.853, 19.176], [5.91, 5.504, 19.418], [0.829, 1.577, 21.528], [9.463, 7.546, 22.161], [9.454, 10.117, 22.842], [2.326, 8.148, 20.222], [10.506, 9.905, 15.277], [5.947, 3.246, 13.878], [0.688, 8.74, 17.152], [9.226, 10.23, 19.915], [4.382, 7.895, 12.675], [0.679, 4.449, 14.579], [1.015, 1.106, 16.281], [2.571, 3.275, 19.688], [4.898, 0.643, 17.912], [9.002, 3.782, 15.582], [3.522, 7.793, 14.31], [1.155, 2.144, 17.802], [10.317, 10.472, 17.609], [4.251, 8.459, 15.869], [4.126, 8.996, 19.898], [8.519, 2.988, 13.894], [3.312, 3.768, 13.924], [4.596, 5.756, 17.093], [4.706, 3.219, 18.089], [8.149, 7.297, 14.635], [1.374, 5.569, 16.02], [5.7, 7.052, 16.569], [1.621, 3.204, 13.658], [10.334, 4.377, 16.871], [1.989, 8.667, 14.047]]}, "run_times": ["melt and quench of 2 cells with the learned potential PET-MAD, 64 runs (169 atoms): 2,472 to 5,498 s each on 4 vCPUs (AMD EPYC, Intel Xeon).", "r²SCAN relaxation, 127 runs (169 atoms): 113 to 826 s each on 16 vCPUs (AMD EPYC, Intel Xeon).", "HSE06 single point, 4 runs (169 atoms): 507 to 950 s each on 16 vCPUs (AMD EPYC, Intel Xeon)."]}